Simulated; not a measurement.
{"formula": "C10H7NS", "space_group": "P-1", "property": "band gap under pressure", "method": {"name": "r²SCAN+rVV10, from cells of slightly less and more volume with the shape and atoms relaxed, at 0 K", "program": "dft", "known_error": "In our tests of r²SCAN on nine mostly stiff crystals without moments, the gap's dE/d ln V was on average 1.0 eV from the measured one and its dE/dP 7 meV per GPa, though a soft crystal's error per GPa can be many times that."}, "notes": ["Its molecules, chains or layers are only weakly bound to one another, so the modulus, and any slope per GPa, is rough.", "The remaining notes are on the crystal's structure and ground state.", "In a crystal of molecules, the gap in r²SCAN+rVV10 was typically 35 to 45% narrower than by G₀W₀ in our tests."], "caution": "Some of these results are doubtful; see the notes after them.", "values": {"gap_slope_with_pressure_meV_per_GPa": -66.9, "gap_slope_with_log_volume_eV": 0.69, "least_direct_gap_slope_with_log_volume_eV": 0.65, "hydrostatic_bulk_modulus_GPa": 10.3}, "structure": {"cell": {"a": 6.865, "b": 7.216, "c": 9.345, "alpha": 68.33, "beta": 71.74, "gamma": 85.12}, "sites": [["C", "2i", -0.0045, 0.176, 0.309], ["C", "2i", 0.0338, 0.7102, 0.0997], ["C", "2i", 0.0366, 0.2032, 0.1468], ["C", "2i", 0.1151, 0.7331, 0.9321], ["C", "2i", 0.1506, 0.6462, 0.2082], ["C", "2i", 0.1699, 0.2451, 0.854], ["C", "2i", 0.2009, 0.7883, 0.6071], ["C", "2i", 0.2984, 0.2539, 0.6911], ["C", "2i", 0.3122, 0.6992, 0.8451], ["C", "2i", 0.3536, 0.7276, 0.6835], ["H", "2i", 0.1147, 0.1329, 0.3673], ["H", "2i", 0.2347, 0.8028, 0.482], ["H", "2i", 0.2193, 0.3324, 0.6021], ["H", "2i", 0.3306, 0.1036, 0.6891], ["H", "2i", 0.4299, 0.6488, 0.9046], ["H", "2i", 0.4453, 0.3313, 0.6568], ["H", "2i", 0.5053, 0.6976, 0.6173], ["N", "2i", 0.2482, 0.5926, 0.2964], ["S", "2i", 0.2688, 0.1737, 0.0142]], "relaxed_in": "r²SCAN+rVV10", "starting_structure": "a measured one from the Crystallography Open Database"}, "ground_state": {"method": "r²SCAN+rVV10", "program": "dft", "energy_above_hull_meV_per_atom": 214, "band_gap_eV": 3.34, "magnetic_order": "none"}, "notes_on_the_results": {"notes": ["With 2% less and more volume (steps of 0.02 in ln V), and the shape and atoms relaxed, the pressure changes by +0.22 and −0.19 GPa, which is a bulk modulus of 10.3 GPa. Each 1% of volume changes a by 0.34%, b by 0.41% and c by 0.04%, and the angles too.", "The r²SCAN+rVV10 gap changes by −13 meV when squeezed and by +14 meV when stretched, so dE/d ln V is 0.69 eV and dE/dP is −66.9 meV per GPa.", "The least direct gap changes by −12 meV when squeezed and by +14 meV when stretched, so its dE/d ln V is 0.65 eV and its dE/dP is −63.4 meV per GPa.", "A slope of under 1 eV in the volume is within the method's error, so even its sign is unsure."]}, "run_times": {"this_property": ["r²SCAN+rVV10 relaxation in a fixed cell, 11 runs (38 atoms, 112 k-points): from 21 s (4 steps) to 2.5 min (10 steps) on 16 vCPUs, summing to 13 min.", "r²SCAN+rVV10 single point with band energies, 3 runs (38 atoms, 36 k-points): from 12 s (bands at 53 k-points) to 31 s (bands at 54 k-points) on 16 vCPUs (Intel Xeon), summing to 59 s.", "Together these used 3.6 vCPU-hours."]}}